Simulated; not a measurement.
{"formula": "Hf4MnRu3", "space_group": "P4/mmm", "property": "relaxed structure and formation energy", "method": {"name": "r²SCAN", "program": "our DFT code", "known_error": "On magnetic metals in our tests, it missed measured formation enthalpies by 0.08 eV per atom and volumes by 2% on average. Its competing phases and elements may have used any of our builds. Put on one zero, their energies agreed within 0.13 meV per atom in nine of ten, but about one magnetic run in fifty ended in another state."}, "notes": ["A learned potential took the relaxation's first steps, and DFT finished it. No distortion of lower symmetry was looked for, except any that an order of spins or orbitals brings, so the crystal may be unstable against one.", "The values with spin–orbit coupling rest on a further run, with no atom moved and the spins started along c. All the others leave it out. In our tests on six compounds, our DFT code and VASP differed by 0.01 eV per atom on average in the coupling's effect on the formation energy.", "The hull is built from a list of measured and predicted phases of these elements, in the same method. Most of those were relaxed by a learned potential and then loosely by DFT, which in a few left the potential's cell as it was.", "In our tests the cohesive energies of 22 transition metals missed by 0.4 eV per atom on average, and a compound carries its elements' errors in proportion.", "The states at the Fermi level are averaged over about 0.1 eV.", "A label such as Hf1 counts that element's sites, in the structure's order.", "The formation energy is relative to hcp Hf, antiferromagnetic δ-Mn (lower in r²SCAN than its usual form) and hcp Ru.", "Our list of phases has no other structure of this formula, so none was compared."], "caution": "Some of these results are doubtful; see the notes after them.", "values": {"formation_energy_eV_per_atom": -0.647, "energy_above_hull_meV_per_atom": 37, "cohesive_energy_eV_per_atom": 6.59, "band_gap_eV": 0.0, "states_at_fermi_level_per_eV_per_atom": 0.42, "unenhanced_sommerfeld_coefficient_mJ_per_K2_per_mol_of_atoms": 0.99, "density_g_per_cm3": 13.45, "volume_Å3_per_atom": 16.54, "magnetic_order": "ferromagnetic", "kind_of_order_is_decided_in_this_method": false, "net_moment_μB_per_formula_unit": 0.25, "formation_energy_with_spin_orbit_eV_per_atom": -0.657, "band_gap_with_spin_orbit_eV": 0.0, "states_at_fermi_level_with_spin_orbit_per_eV_per_atom": 0.43, "dimensions_of_bonding": 3, "is_polar": false, "nearest_neighbours_Å": {"Hf–Mn": 2.74, "Hf–Ru": 2.77}, "neighbours": {"Hf1": "4 Mn at 2.74 Å, 4 Ru at 2.82 Å and 6 Hf (1 at 3.08, 4 at 3.21 and 1 at 3.26 Å)", "Hf2": "8 Ru (4 at 2.77 and 4 at 2.79 Å) and 6 Hf (4 at 3.21, 1 at 3.26 and 1 at 3.27 Å)", "Mn": "8 Hf at 2.74 Å, 4 Mn at 3.21 Å and 2 Ru at 3.22 Å", "Ru1": "8 Hf at 2.79 Å and 6 Ru (4 at 3.21 and 2 at 3.22 Å)", "Ru2": "8 Hf (4 at 2.77 and 4 at 2.82 Å), 5 Ru (4 at 3.21 and 1 at 3.22 Å) and 1 Mn at 3.22 Å"}, "lowest_mixture_of_other_formulas": [{"formula": "HfRu", "space_group": "Pm-3m", "share_of_atoms": 0.75, "formation_energy_eV_per_atom": -0.864, "structure_is_from": "the Materials Project"}, {"formula": "HfMn2", "space_group": "P6_3/mmc", "share_of_atoms": 0.188, "formation_energy_eV_per_atom": -0.192, "structure_is_from": "the Materials Project"}, {"formula": "Hf", "share_of_atoms": 0.062}], "energy_above_that_mixture_meV_per_atom": 37}, "structure": {"cell": {"a": 3.206, "c": 12.873}, "sites": [["Hf", "2g", 0, 0, 0.1198], ["Hf", "2g", 0, 0, 0.3731], ["Mn", "1c", 0.5, 0.5, 0], ["Ru", "1d", 0.5, 0.5, 0.5], ["Ru", "2h", 0.5, 0.5, 0.2498]], "relaxed_in": "r²SCAN", "before_relaxation": {"source": "a guess, made by putting other elements into a known structure and scaling its cell", "space_group": "P4/mmm", "cell": {"a": 3.228, "c": 12.94}, "sites": [["Hf", "2g", 0, 0, 0.1183], ["Hf", "2g", 0, 0, 0.3725], ["Mn", "1c", 0.5, 0.5, 0], ["Ru", "1d", 0.5, 0.5, 0.5], ["Ru", "2h", 0.5, 0.5, 0.2481]]}}, "notes_on_the_results": {"notes": ["Another state ties with parallel spins, which are shown by convention.", "The magnetic order is undecided, since the lowest states are too close to rank with confidence. DFT often gives a metal weak moments that the real one lacks, so this one's may not be real."]}, "run_times": {"relaxation_and_ground_state": ["The learned potential PET-OMat, first guess at the structure, which DFT may not use (8 atoms): 9 s on 4 vCPUs (AMD EPYC).", "Our DFT code, r²SCAN single point, 8 runs: from 13 s (8 atoms, 64 k-points, spin-polarised) to 57 s (8 atoms, 676 k-points, spin-polarised) on 4 vCPUs (Intel Xeon), summing to 4.6 min.", "Our DFT code, r²SCAN single point, 3 runs (16 atoms, spin-polarised): from 11 s (128 k-points, light settings) to 68 s (338 k-points) on 16 vCPUs, summing to 1.9 min.", "Our DFT code, r²SCAN relaxation, 6 runs (spin-polarised): from 11 s (8 atoms, 256 k-points, 7 steps) to 66 s (16 atoms, 338 k-points, 4 steps) on 16 vCPUs, summing to 2.5 min.", "Our DFT code, r²SCAN single point, 3 runs (spin-polarised, light settings): from 36 s (8 atoms, 256 k-points) to 1.9 min (16 atoms, 128 k-points) on 4 vCPUs (Intel Xeon), summing to 4.2 min.", "Our DFT code, r²SCAN single point, 3 runs (spin-polarised, light settings): from 85 s (32 atoms, 64 k-points) to 3.9 min (16 atoms, 128 k-points) on 16 vCPUs, summing to 6.9 min.", "Our DFT code, r²SCAN single point with band energies (8 atoms, 676 k-points, bands at 175 k-points, spin-polarised): 16 s on 16 vCPUs (AMD EPYC).", "Our DFT code, r²SCAN single point with density of states (8 atoms, 243 k-points, 1,944-point k-mesh for the density of states, spin-polarised): 9 s on 16 vCPUs (AMD EPYC).", "Our DFT code, r²SCAN+SOC single point with density of states (8 atoms, 243 k-points, 1,944-point k-mesh for the density of states): 30 s on 16 vCPUs (AMD EPYC).", "Together these used 3.9 vCPU-hours."]}}